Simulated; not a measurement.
{"material": "Fe(110) on ScPO₄(100) (zircon structure)", "family": "metal films on oxides and halides", "design": {"metal": "Fe(110)", "substrate": "ScPO4(100)"}, "interface": "Fe(110) on ScPO₄(100) (zircon structure)", "metal_structure": "bcc", "model": "A clean film on a clean face, at 0 K. It is strained to a common cell with at least six of its atoms to a layer, and never to a smaller one or a multiple of that, even where the two lattices match, so it usually meets the face at many different sites. The work of adhesion is the work to part them, or twice the metal's surface energy if that is less. The contact angle follows from it by the Young–Dupré equation.", "method": "r²SCAN+rVV10 with PAW at 450 eV, in the DFT code. The learned potential PET-MAD searched for the face's reconstruction and the film's placing, and DFT relaxed the lowest that it found, with the ceramic's lower half held and the film's outer layers rigid. There is no dipole correction. Each material's crystal and surface energy, and an insulator's band edges, were calculated once beforehand, and aren't among this design's timed runs.", "check_against_measurements": {"summary": "The work of adhesion was compared with published wetting, mostly read at second hand (Harding 1970, Ogino 1973, Li 1992, Gladkikh 2015, and others). Nearly all is of liquid drops, whose works were divided by 0.78, the median ratio of the liquids' measured tensions to the calculated surface energies. On 46 pairs, changes were 0.73 J/m² off, against 0.84 for predicting none, but changes of substrate alone were no better than predicting none, and Fe, Co and Ni on silica came out about 1 J/m² too low. So the least change is supported only for a change of metal. A single contact angle, fitted to all pairs, does better, at 0.60. Pairs that reacted in the laboratory were left out, though some are allowed here, such as Ti on MgO. The angle was not scored, and the height and the barrier are unchecked. Three pairs that were found later, on Y₂O₃ and BaTiO₃, were missed by 0.4 to 0.6 J/m², and leave those figures nearly as they are. Only 16 of the listed crystals were compared, so the rest are unchecked, as are films of Sb, Bi and compounds.", "properties": {"work of adhesion": {"bar": "missed, with an error in a change of 0.73 J/m² where at most 0.45 was allowed, and 73% of signs right where 80% were needed", "least_change_taken_as_resolved": "0.8 J/m²"}}, "failed": {"a work of adhesion's change between two substrates": "an error in a change of 0.68 J/m², against a bar of 0.45 and 0.60 for predicting no change"}}, "warnings": ["PET-MAD has no spin and distorts iron films, so this placing is little better than random. A defect left in the film can lower the work by about 0.25 J/m².", "The pair was screened for reactions by a potential with no spin, which can miss this metal's."], "work_of_adhesion_J_per_m2": 1.0, "work_to_part_J_per_m2": 1.0, "work_to_part_before_sides_relax_J_per_m2": 1.33, "work_to_part_by_PET_MAD_J_per_m2": 0.85, "given_back_as_sides_relax_J_per_m2": {"film": 0.05, "ceramic": 0.28}, "contact_angle_degrees": 130, "metal_surface_energy_J_per_m2": 2.84, "ceramic_surface_energy_mean_of_both_faces_J_per_m2": 0.94, "first_layer_above_highest_ceramic_atom_angstrom": 1.83, "first_layer_to_nearest_ceramic_atom": {"Fe–O": {"least_angstrom": 1.97, "mean_angstrom": 2.66, "film_atoms": 19, "film_atoms_near_the_least": 7, "near_means_within_angstrom": 0.35}, "Fe–Sc": {"least_angstrom": 3.1, "mean_angstrom": 3.58, "film_atoms": 19, "film_atoms_near_the_least": 7, "near_means_within_angstrom": 0.35}, "Fe–P": {"least_angstrom": 3.14, "mean_angstrom": 3.58, "film_atoms": 19, "film_atoms_near_the_least": 9, "near_means_within_angstrom": 0.35}}, "in_the_top_angstrom_of_a_cell_of_the_bare_face": "2 O", "area_angstrom2": 114.0, "film_principal_strains": [0.0326, 0.0086], "angle_as_laid_between_film_shortest_in_plane_bond_and_face_shortest_repeat_degrees": 32.9, "k_mesh": [3, 2, 1], "electron_barrier_with_HSE06_edges_eV": 2.12, "ceramic_HSE06_gap_on_its_mesh_eV": 6.75, "barrier_range_over_the_middle_atoms_eV": 0.23, "barrier_definition": "The bulk's HSE06 conduction edge, lined up on the electrostatic potential at the slab's middle atoms, less the slab's r²SCAN+rVV10 Fermi level. The range is the span of those atoms' line-ups. That span is between single sites of a thin, relaxed slab, and isn't the mean's error. In 173 test designs the innermost atoms alone moved the mean by at most about 0.25 eV.", "bulk_HSE06_and_r2SCAN_edges_seconds_on_16_CPUs": 99, "crystals": ["ScPO₄ is indexed in I41/amd, with a = 6.565 Å, c = 5.790 Å, as DFT relaxed it. It started from the Crystallography Open Database's entry 9001949, which PET-MAD relaxed first."], "structure_relaxed_by_PET_MAD": {"cell_angstrom": [[5.79, 6.565, 0.0], [-11.579, 6.565, 0.0], [0.0, 0.0, 27.457]], "elements": ["O", "O", "O", "O", "O", "O", "Sc", "Sc", "Sc", "Sc", "Sc", "Sc", "P", "P", "P", "O", "O", "O", "P", "P", "P", "O", "O", "O", "O", "O", "O", "O", "O", "O", "O", "O", "O", "O", "O", "O", "O", "O", "O", "O", "O", "O", "Sc", "Sc", "Sc", "Sc", "Sc", "Sc", "P", "P", "P", "P", "P", "P", "O", "O", "O", "O", "O", "O", "O", "O", "O", "O", "O", "O", "O", "O", "O", "O", "O", "O", "O", "O", "O", "O", "O", "O", "Sc", "Sc", "Sc", "Sc", "Sc", "Sc", "P", "P", "P", "P", "P", "P", "O", "O", "O", "O", "O", "O", "O", "O", "O", "O", "O", "O", "O", "O", "O", "O", "O", "O", "Fe", "Fe", "Fe", "Fe", "Fe", "Fe", "Fe", "Fe", "Fe", "Fe", "Fe", "Fe", "Fe", "Fe", "Fe", "Fe", "Fe", "Fe", "Fe", "Fe", "Fe", "Fe", "Fe", "Fe", "Fe", "Fe", "Fe", "Fe", "Fe", "Fe", "Fe", "Fe", "Fe", "Fe", "Fe", "Fe", "Fe", "Fe", "Fe", "Fe", "Fe", "Fe", "Fe", "Fe", "Fe", "Fe", "Fe", "Fe", "Fe", "Fe", "Fe", "Fe", "Fe", "Fe", "Fe", "Fe", "Fe", "Fe", "Fe", "Fe", "Fe", "Fe", "Fe", "Fe", "Fe", "Fe", "Fe", "Fe", "Fe", "Fe", "Fe", "Fe", "Fe", "Fe", "Fe", "Fe"], "positions_angstrom": [[-1.841, 6.566, 5.501], [-7.631, 6.566, 5.501], [3.948, 6.566, 5.501], [-2.501, 9.847, 5.5], [-8.291, 9.847, 5.5], [-2.501, 3.282, 5.5], [-4.249, 9.849, 6.745], [1.54, 3.284, 6.745], [-4.249, 3.284, 6.745], [-5.882, 6.565, 6.744], [5.697, 6.565, 6.744], [-0.093, 6.565, 6.744], [-2.889, 6.565, 6.591], [-8.678, 6.565, 6.591], [2.901, 6.565, 6.591], [-3.914, 11.962, 6.571], [1.876, 5.397, 6.571], [-3.914, 5.397, 6.571], [-1.454, 9.848, 6.59], [-7.244, 9.848, 6.59], [-1.454, 3.283, 6.59], [-3.911, 7.734, 6.576], [-9.701, 7.734, 6.576], [1.878, 7.734, 6.576], [-0.43, 8.68, 6.573], [-6.219, 8.68, 6.573], [-0.43, 2.115, 6.573], [-6.22, 4.452, 6.573], [-6.22, 11.017, 6.573], [-0.43, 4.452, 6.573], [-1.984, 6.563, 7.872], [-7.774, 6.563, 7.872], [3.805, 6.563, 7.872], [-2.358, 9.849, 7.872], [-8.148, 9.849, 7.872], [-2.358, 3.284, 7.872], [-5.323, 6.564, 8.785], [-11.112, 6.564, 8.785], [0.467, 6.564, 8.785], [-4.81, 9.848, 8.785], [0.98, 3.283, 8.785], [-4.81, 3.283, 8.785], [-1.448, 6.565, 9.972], [-7.237, 6.565, 9.972], [4.342, 6.565, 9.972], [-2.895, 9.848, 9.972], [2.895, 3.282, 9.972], [-2.895, 3.282, 9.972], [-5.79, 9.848, 9.972], [-0.0, 3.282, 9.972], [-5.79, 3.282, 9.972], [-4.342, 6.565, 9.972], [-10.132, 6.565, 9.972], [1.447, 6.565, 9.972], [-6.765, 4.47, 9.972], [-6.765, 11.035, 9.972], [-0.975, 4.47, 9.972], [-9.157, 5.378, 9.972], [2.422, 5.378, 9.972], [-3.367, 5.378, 9.972], [-0.975, 8.66, 9.972], [-6.765, 8.66, 9.972], [-0.975, 2.095, 9.972], [-3.367, 7.752, 9.972], [-9.157, 7.752, 9.972], [2.422, 7.752, 9.972], [-4.835, 9.862, 11.185], [0.98, 3.289, 11.174], [-4.835, 3.272, 11.189], [-5.32, 6.575, 11.172], [-11.098, 6.557, 11.181], [0.498, 6.56, 11.196], [-2.406, 9.825, 12.06], [-8.185, 9.884, 12.145], [-2.389, 3.299, 12.06], [-1.913, 6.562, 12.114], [-7.75, 6.557, 12.125], [3.836, 6.552, 12.087], [-4.34, 9.839, 13.239], [1.485, 3.284, 13.278], [-4.329, 3.281, 13.289], [-5.826, 6.566, 13.273], [5.792, 6.571, 13.222], [-0.019, 6.56, 13.313], [-2.935, 6.523, 13.255], [-8.702, 6.576, 13.33], [2.909, 6.594, 13.303], [-1.468, 9.854, 13.267], [-7.236, 9.839, 13.354], [-1.395, 3.285, 13.221], [-3.882, 7.73, 13.274], [-9.694, 7.749, 13.338], [1.905, 7.76, 13.333], [-0.509, 8.656, 13.377], [-6.24, 8.668, 13.311], [-0.412, 2.109, 13.232], [-3.906, 11.964, 13.356], [1.949, 5.398, 13.426], [-3.931, 5.358, 13.212], [-6.276, 4.464, 13.301], [-6.256, 11.027, 13.432], [-0.414, 4.469, 13.281], [-2.008, 6.428, 14.486], [-7.696, 6.612, 14.487], [3.972, 6.659, 14.418], [-2.527, 9.914, 14.385], [-8.255, 9.764, 14.504], [-2.386, 3.264, 14.39], [-1.602, 20.197, 16.296], [-3.671, 18.784, 16.335], [-5.422, 17.104, 16.562], [-7.853, 16.143, 16.271], [-4.068, 21.18, 16.339], [-5.902, 19.616, 16.539], [-8.179, 18.642, 16.269], [-10.258, 17.044, 16.412], [-6.391, 22.152, 16.476], [-8.7, 20.948, 16.415], [-10.597, 19.461, 16.414], [-12.471, 18.051, 16.385], [-8.781, 23.28, 16.243], [-10.942, 21.806, 16.337], [-12.841, 20.497, 16.237], [-15.87, 18.91, 16.963], [-12.126, 23.961, 16.713], [-2.744, 16.085, 16.466], [-4.939, 14.599, 16.767], [-6.12, 12.736, 18.049], [-2.281, 17.727, 18.069], [-4.237, 16.245, 18.199], [-6.658, 15.114, 18.018], [-2.883, 20.129, 18.11], [-4.785, 18.646, 18.215], [-7.148, 17.515, 18.054], [-9.096, 15.98, 18.132], [-5.318, 21.124, 18.197], [-7.59, 19.898, 18.15], [-9.535, 18.404, 18.158], [-11.698, 17.028, 18.196], [-8.082, 22.277, 18.171], [-10.119, 20.852, 18.185], [-12.207, 19.497, 18.155], [-14.178, 18.082, 18.081], [-10.43, 23.297, 18.04], [-12.593, 21.998, 18.004], [-14.619, 20.686, 17.943], [-1.024, 20.214, 19.938], [-3.158, 18.832, 19.938], [-5.291, 17.45, 19.938], [-7.424, 16.068, 19.938], [-3.767, 21.251, 19.938], [-5.9, 19.869, 19.938], [-8.033, 18.487, 19.938], [-10.166, 17.105, 19.938], [-6.509, 22.288, 19.938], [-8.642, 20.906, 19.938], [-10.776, 19.523, 19.938], [-12.909, 18.141, 19.938], [-9.252, 23.324, 19.938], [-11.385, 21.942, 19.938], [-13.518, 20.56, 19.938], [-15.651, 19.178, 19.938], [-11.994, 24.361, 19.938], [-2.548, 16.414, 19.938], [-4.681, 15.032, 19.938], [-5.443, 13.131, 21.957], [-1.786, 18.314, 21.957], [-3.919, 16.932, 21.957], [-6.052, 15.55, 21.957], [-2.396, 20.733, 21.957], [-4.529, 19.351, 21.957], [-6.662, 17.968, 21.957], [-8.795, 16.586, 21.957], [-5.138, 21.769, 21.957], [-7.271, 20.387, 21.957], [-9.404, 19.005, 21.957], [-11.537, 17.623, 21.957], [-7.881, 22.806, 21.957], [-10.014, 21.424, 21.957], [-12.147, 20.042, 21.957], [-14.28, 18.66, 21.957], [-10.623, 23.842, 21.957], [-12.756, 22.46, 21.957], [-14.889, 21.078, 21.957]]}, "structure_relaxed_by_DFT": {"cell_angstrom": [[5.79, 6.565, 0.0], [-11.579, 6.565, 0.0], [0.0, 0.0, 27.457]], "elements": ["O", "O", "O", "O", "O", "O", "Sc", "Sc", "Sc", "Sc", "Sc", "Sc", "P", "P", "P", "O", "O", "O", "P", "P", "P", "O", "O", "O", "O", "O", "O", "O", "O", "O", "O", "O", "O", "O", "O", "O", "O", "O", "O", "O", "O", "O", "Sc", "Sc", "Sc", "Sc", "Sc", "Sc", "P", "P", "P", "P", "P", "P", "O", "O", "O", "O", "O", "O", "O", "O", "O", "O", "O", "O", "O", "O", "O", "O", "O", "O", "O", "O", "O", "O", "O", "O", "Sc", "Sc", "Sc", "Sc", "Sc", "Sc", "P", "P", "P", "P", "P", "P", "O", "O", "O", "O", "O", "O", "O", "O", "O", "O", "O", "O", "O", "O", "O", "O", "O", "O", "Fe", "Fe", "Fe", "Fe", "Fe", "Fe", "Fe", "Fe", "Fe", "Fe", "Fe", "Fe", "Fe", "Fe", "Fe", "Fe", "Fe", "Fe", "Fe", "Fe", "Fe", "Fe", "Fe", "Fe", "Fe", "Fe", "Fe", "Fe", "Fe", "Fe", "Fe", "Fe", "Fe", "Fe", "Fe", "Fe", "Fe", "Fe", "Fe", "Fe", "Fe", "Fe", "Fe", "Fe", "Fe", "Fe", "Fe", "Fe", "Fe", "Fe", "Fe", "Fe", "Fe", "Fe", "Fe", "Fe", "Fe", "Fe", "Fe", "Fe", "Fe", "Fe", "Fe", "Fe", "Fe", "Fe", "Fe", "Fe", "Fe", "Fe", "Fe", "Fe", "Fe", "Fe", "Fe", "Fe"], "positions_angstrom": [[-1.841, 6.566, 5.501], [-7.631, 6.566, 5.501], [3.948, 6.566, 5.501], [-2.501, 9.847, 5.5], [-8.291, 9.847, 5.5], [-2.501, 3.282, 5.5], [-4.249, 9.849, 6.745], [1.54, 3.284, 6.745], [-4.249, 3.284, 6.745], [-5.882, 6.565, 6.744], [5.697, 6.565, 6.744], [-0.093, 6.565, 6.744], [-2.889, 6.565, 6.591], [-8.678, 6.565, 6.591], [2.901, 6.565, 6.591], [-3.914, 11.962, 6.571], [1.876, 5.397, 6.571], [-3.914, 5.397, 6.571], [-1.454, 9.848, 6.59], [-7.244, 9.848, 6.59], [-1.454, 3.283, 6.59], [-3.911, 7.734, 6.576], [-9.701, 7.734, 6.576], [1.878, 7.734, 6.576], [-0.43, 8.68, 6.573], [-6.219, 8.68, 6.573], [-0.43, 2.115, 6.573], [-6.22, 4.452, 6.573], [-6.22, 11.017, 6.573], [-0.43, 4.452, 6.573], [-1.984, 6.563, 7.872], [-7.774, 6.563, 7.872], [3.805, 6.563, 7.872], [-2.358, 9.849, 7.872], [-8.148, 9.849, 7.872], [-2.358, 3.284, 7.872], [-5.323, 6.564, 8.785], [-11.112, 6.564, 8.785], [0.467, 6.564, 8.785], [-4.81, 9.848, 8.785], [0.98, 3.283, 8.785], [-4.81, 3.283, 8.785], [-1.448, 6.565, 9.972], [-7.237, 6.565, 9.972], [4.342, 6.565, 9.972], [-2.895, 9.848, 9.972], [2.895, 3.282, 9.972], [-2.895, 3.282, 9.972], [-5.79, 9.848, 9.972], [-0.0, 3.282, 9.972], [-5.79, 3.282, 9.972], [-4.342, 6.565, 9.972], [-10.132, 6.565, 9.972], [1.447, 6.565, 9.972], [-6.765, 4.47, 9.972], [-6.765, 11.035, 9.972], [-0.975, 4.47, 9.972], [-9.157, 5.378, 9.972], [2.422, 5.378, 9.972], [-3.367, 5.378, 9.972], [-0.975, 8.66, 9.972], [-6.765, 8.66, 9.972], [-0.975, 2.095, 9.972], [-3.367, 7.752, 9.972], [-9.157, 7.752, 9.972], [2.422, 7.752, 9.972], [-4.818, 9.849, 11.161], [0.978, 3.287, 11.156], [-4.816, 3.275, 11.16], [-5.318, 6.567, 11.159], [-11.107, 6.562, 11.158], [0.474, 6.571, 11.162], [-2.441, 9.842, 12.082], [-8.185, 9.841, 12.032], [-2.425, 3.305, 12.078], [-1.905, 6.544, 12.109], [-7.725, 6.567, 12.058], [3.867, 6.583, 12.065], [-4.33, 9.842, 13.278], [1.475, 3.287, 13.264], [-4.337, 3.288, 13.279], [-5.817, 6.564, 13.296], [5.768, 6.572, 13.265], [-0.005, 6.562, 13.304], [-2.918, 6.555, 13.26], [-8.713, 6.57, 13.227], [2.884, 6.572, 13.241], [-1.444, 9.857, 13.247], [-7.216, 9.845, 13.216], [-1.42, 3.282, 13.236], [-3.875, 7.752, 13.232], [-9.681, 7.758, 13.235], [1.912, 7.76, 13.276], [-0.482, 8.662, 13.268], [-6.241, 8.662, 13.264], [-0.457, 2.092, 13.201], [-3.898, 11.949, 13.26], [1.917, 5.383, 13.225], [-3.898, 5.375, 13.248], [-6.262, 4.474, 13.206], [-6.249, 11.036, 13.255], [-0.442, 4.466, 13.264], [-2.003, 6.557, 14.514], [-7.742, 6.554, 14.424], [3.845, 6.541, 14.445], [-2.38, 9.89, 14.479], [-8.214, 9.854, 14.378], [-2.37, 3.267, 14.457], [-1.061, 19.991, 16.299], [-3.346, 18.717, 16.321], [-5.37, 17.269, 16.387], [-7.451, 15.895, 16.322], [-3.996, 21.134, 16.321], [-5.948, 19.665, 16.403], [-8.137, 18.328, 16.346], [-10.303, 17.0, 16.421], [-6.467, 22.106, 16.312], [-8.733, 20.732, 16.288], [-10.8, 19.374, 16.441], [-12.86, 17.971, 16.288], [-9.332, 23.184, 16.308], [-11.342, 21.745, 16.358], [-13.538, 20.395, 16.332], [-15.801, 19.043, 16.344], [-11.967, 24.133, 16.34], [-2.712, 16.254, 16.317], [-4.83, 14.877, 16.387], [-5.526, 12.958, 18.317], [-1.867, 18.141, 18.258], [-3.999, 16.755, 18.322], [-6.143, 15.374, 18.321], [-2.477, 20.564, 18.257], [-4.596, 19.174, 18.332], [-6.751, 17.801, 18.314], [-8.863, 16.409, 18.293], [-5.218, 21.605, 18.334], [-7.353, 20.235, 18.299], [-9.455, 18.833, 18.338], [-11.625, 17.472, 18.333], [-7.944, 22.644, 18.27], [-10.058, 21.26, 18.318], [-12.223, 19.893, 18.318], [-14.343, 18.492, 18.261], [-10.682, 23.677, 18.312], [-12.826, 22.296, 18.267], [-14.962, 20.909, 18.289], [-1.098, 20.048, 20.291], [-3.231, 18.666, 20.291], [-5.364, 17.284, 20.291], [-7.497, 15.902, 20.291], [-3.841, 21.084, 20.291], [-5.974, 19.702, 20.291], [-8.107, 18.32, 20.291], [-10.24, 16.938, 20.291], [-6.583, 22.121, 20.291], [-8.716, 20.739, 20.291], [-10.849, 19.357, 20.291], [-12.982, 17.975, 20.291], [-9.326, 23.158, 20.291], [-11.459, 21.776, 20.291], [-13.592, 20.393, 20.291], [-15.725, 19.011, 20.291], [-12.068, 24.194, 20.291], [-2.622, 16.247, 20.291], [-4.755, 14.865, 20.291], [-5.517, 12.964, 22.31], [-1.86, 18.147, 22.31], [-3.993, 16.765, 22.31], [-6.126, 15.383, 22.31], [-2.47, 20.566, 22.31], [-4.603, 19.184, 22.31], [-6.736, 17.802, 22.31], [-8.869, 16.42, 22.31], [-5.212, 21.603, 22.31], [-7.345, 20.221, 22.31], [-9.478, 18.838, 22.31], [-11.611, 17.456, 22.31], [-7.954, 22.639, 22.31], [-10.088, 21.257, 22.31], [-12.221, 19.875, 22.31], [-14.354, 18.493, 22.31], [-10.697, 23.676, 22.31], [-12.83, 22.294, 22.31], [-14.963, 20.912, 22.31]]}, "run_times": ["search of a film's placings with PET-MAD (184 atoms): 337 s on 16 vCPUs (AMD EPYC).", "r²SCAN+rVV10 relaxation of a slab (184 atoms): 3,175 s on 60 vCPUs (Intel Xeon).", "r²SCAN+rVV10 relaxation of a slab, 5 runs (76 to 108 atoms): 40 to 738 s each on 16 vCPUs (AMD EPYC).", "r²SCAN+rVV10 levels of a slab (184 atoms): 232 s on 60 vCPUs (AMD EPYC)."]}